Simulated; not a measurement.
{"formula": "Sc5AgIn4", "space_group": "P4/mmm", "property": "orbital make-up of the electronic states", "method": {"name": "r²SCAN, with Löwdin's projections of the states", "program": "our DFT code", "known_error": "In our tests on 61 crystals, our DFT code and VASP agreed within 0.05 eV on a centre and 1 point on a share nine times in ten, but another choice of orbitals often changes a share by 10 to 60% of itself, and typically moves a centre by 0.1 eV, or by 0.3 for an early metal's d and 0.7 for a metal's p."}, "notes": ["Our DFT code projects the states on free atoms' orbitals, made orthogonal by Löwdin's method, and our own script averages over energy, so counts and shares are approximate.", "A shell's centre is the mean energy of the middle 80% of its filled states, over all its element's atoms, and its marks are the means around their 10% and 90% points. Its count includes its share of the bonds, so a formally empty shell has one too.", "Energies are from the Fermi level, and states are counted down to −12 eV, or −17 for Sc 3d, In 5s and In 5p. A shell may have gaps between its marks, so its centre is a mean and needn't be a level. Weight in a distant band can pull a mark far out, and the centre too.", "Densities of states are of both spins, and are converged to about 5%, except beside narrow peaks and in dips. Those at the Fermi level are averaged over about 0.1 eV, so beside a steep edge they take in its tail.", "The rest of the states lies in shells that aren't named, such as most elements' outer s, or in no orbital, as between the atoms. Most metals' empty p shells aren't projected on, so their neighbours' counts and shares take in part of that weight.", "The d shell of Sc is wide enough to take in part of the neighbours' states, so its weight in the filled states and at the Fermi level can be too high.", "These states are calculated without spin–orbit coupling, which would split In 5p.", "The remaining notes are on the crystal's structure and ground state.", "r²SCAN can give a metal moments that are too large, or that the real one lacks, and can choose the wrong order."], "caution": "The crystal's structure or ground state is in some doubt; see the notes after the results.", "structure": {"cell": {"a": 3.283, "c": 20.307}, "sites": [["Sc", "1a", 0, 0, 0], ["Sc", "2g", 0, 0, 0.2069], ["Sc", "2g", 0, 0, 0.4113], ["Ag", "1d", 0.5, 0.5, 0.5], ["In", "2h", 0.5, 0.5, 0.1037], ["In", "2h", 0.5, 0.5, 0.3104]], "relaxed_in": "r²SCAN", "starting_structure": "a calculated one from the Alexandria database"}, "values": {"filled_shells": {"Sc 3d": {"electrons_per_atom": 1.9, "centre_eV": -1.53, "lower_mark_eV": -4.9, "upper_mark_eV": -0.2}, "Ag 4d": {"electrons_per_atom": 9.7, "centre_eV": -5.38, "lower_mark_eV": -5.9, "upper_mark_eV": -4.7}, "In 5s": {"electrons_per_atom": 1.2, "centre_eV": -5.94, "lower_mark_eV": -8.0, "upper_mark_eV": -2.9}, "In 5p": {"electrons_per_atom": 2.5, "centre_eV": -2.54, "lower_mark_eV": -6.2, "upper_mark_eV": -0.8}}, "states_at_the_fermi_level_per_eV_per_atom": 0.61, "mean_states_per_eV_per_atom_in_ranges_from_the_fermi_level": {"−1.5 to 0 eV": 0.61, "−0.3 to 0 eV": 0.6, "0 to 0.3 eV": 0.59, "0 to 1.5 eV": 0.86}, "shares_at_the_fermi_level_percent": {"Sc 3d": 76, "In 5p": 12, "In 5s": 1, "Ag 4d": 1, "the rest": 10}, "states_at_the_fermi_level_per_eV_per_atom_of_its_element": {"Sc 3d": 0.92, "Ag 4d": 0.083, "In 5s": 0.022, "In 5p": 0.18}}, "ground_state": {"method": "r²SCAN", "program": "our DFT code", "energy_above_hull_meV_per_atom": 17, "magnetic_order": "ferrimagnetic", "kind_of_order_is_decided_in_this_method": false}, "notes_on_the_results": {"notes": ["Within 1.5 eV of the Fermi level the density of states, per eV and atom and averaged over about 0.1 eV, is highest (1.06) at the upper end of that range. Within 1.5 eV of the Fermi level it is lowest (0.51) at −0.35 eV.", "The remaining notes are on the crystal's structure and ground state.", "The magnetic order is undecided, since the lowest states are too close to rank with confidence."]}, "run_times": {"this_property": ["Our DFT code, r²SCAN single point with density of states (10 atoms, 363 k-points, 1,600-point k-mesh for the density of states, spin-polarised): 37 s on 16 vCPUs (AMD EPYC)."]}}